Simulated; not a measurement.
{"formula": "NaLi2PuBi2", "space_group": "P-3m1", "property": "magnetic ground state among collinear orders", "method": {"name": "r²SCAN+rVV10", "program": "dft", "known_error": "On compounds of Ce, Yb and the actinides in our tests, it told rightly whether a magnet has a net moment or is an antiferromagnet in 29 of 41, and gave moments to 30 of 43 that have no magnetic order."}, "notes": ["The moments are spins alone, and a site's is that within a sphere whose radius is about 0.4 of its atom's shortest bond.", "The values with spin–orbit coupling rest on a further run, with no atom moved and the spins started along c. All the others leave it out. A small change in an actinide's spin doesn't show that the coupling matters little.", "A partly filled 5f shell has several states in r²SCAN, and a calculation can end in one that is up to 0.1 eV per atom above the lowest, with another gap and another ranking of the magnetic orders. In our tests, r²SCAN's volumes for metals with moments on plutonium ran from 6% too small to 10% too large.", "The moments on plutonium are the spins alone, without the orbital moment, which opposes the spin and is usually as large or larger. The real moments on plutonium, and their order, may be quite different, and in many such metals they vanish. With five 5f electrons plutonium's real moment is about 1 μB at most, and with six it is zero, so a larger spin here doesn't mean a larger real moment.", "DFT can miss strong correlation in the 5f bands of plutonium, so the real states at the Fermi level may be quite different.", "r²SCAN+rVV10 can give a metal moments that are too large, or that the real one lacks, and can choose the wrong order."], "caution": "Some of these results are doubtful; see the notes after them.", "structure": {"cell": {"a": 4.768, "c": 7.535}, "sites": [["Na", "1a", 0, 0, 0], ["Li", "2d", "1/3", "2/3", 0.1626], ["Pu", "1b", 0, 0, 0.5], ["Bi", "2d", "1/3", "2/3", 0.7418]], "relaxed_in": "r²SCAN+rVV10", "starting_structure": "a calculated one from the Alexandria database"}, "values": {"magnetic_order": "antiferromagnetic", "kind_of_order_is_decided_in_this_method": true, "net_moment_μB_per_formula_unit": 0.0, "site_moments_μB": {"Pu": [5.15, -5.15]}, "with_spin_orbit": {"sizes_of_spin_moments_μB": {"Pu": 4.98}}, "without_it_on_the_same_k_points": {"sizes_of_spin_moments_μB": {"Pu": 5.14}}, "list_of_orders_from_another_structure_or_filling": [{"order": "the ground state's order (spins opposed in 2/3 of the Pu–Pu pairs at 4.75 Å and none at 7.58 Å)", "energy_meV_per_magnetic_atom": -109}, {"order": "spins opposed in 2/3 of the Pu–Pu pairs at 4.75 Å and all at 7.58 Å", "energy_meV_per_magnetic_atom": -81}, {"order": "spins opposed in none of the Pu–Pu pairs at 4.75 Å and all at 7.58 Å", "energy_meV_per_magnetic_atom": -10.6}, {"order": "parallel spins", "energy_meV_per_magnetic_atom": 0}]}, "ground_state": {"method": "r²SCAN+rVV10", "program": "dft", "energy_above_hull_meV_per_atom": 0}, "notes_on_the_results": {"notes": ["By their coarse meshes of k-points, the list's energies can be several meV off.", "Spins are opposed in 2/3 of the Pu–Pu pairs at 4.77 Å. The spins form alternating (100) layers, 4.1 Å apart.", "This is the lowest state found from four collinear starts. The list's distances and energies, per Pu, are from rougher runs with fewer k-points, on the structure to which parallel spins first relaxed. With the two compared states relaxed and with the full k-points, this state lies 12.1 meV per Pu below parallel spins.", "Parallel spins gain 99 meV per Pu by a distortion that changes the crystal's symmetry, to which an opposed order led, and the comparison allows for that. Much of that gain may come from another filling of the f orbitals, and not from the atoms' moves.", "The list is from before parallel spins gained 99 meV per Pu, so its differences hold much of that gain, and aren't couplings of the spins.", "The ground state's bands, in r²SCAN+rVV10, touch or overlap only slightly, and that functional can close a real gap.", "Spin–orbit coupling takes the ground state's density of states at the Fermi level from 0.11 to 0.57 per eV per atom. So large a change may come from a sharp peak, and is then unreliable."]}}